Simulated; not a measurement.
{"step": "Mo(CH2CHCH2)Cp(CO)2* → Mo(CH2CCH2)Cp(CO)2* + H*", "covered_by": "O*, 18 in the cell, or 10.8 a nm²", "abbreviations": {"Cp": "cyclopentadienyl, C5H5"}, "face": "Mo(321)", "about": "Part of a network of reactions for the thermal atomic layer deposition of Mo on itself. The slab was cut from the crystal at rev-vdW-DF2's lattice (a = 3.149 Å), and is 8.2 Å thick, with its lowest 45% of atoms held. It has narrow (110) terraces, between close-packed steps. In rev-vdW-DF2's tests of this slab with Cl, CO and an adatom, a finer k-mesh than the energies' moved an energy of adsorption by up to 0.02 eV (0.9%), a wider cell (where the site was the same) by 0.010 eV (0.5%), and more held layers by 0.007 eV (0.4%), where the percentages are of those energies' mean size.", "method": "Plane-wave PAW DFT in our DFT code. rev-vdW-DF2 made the structures and vibrations, from starts that learned potentials proposed, and r²SCAN+rVV10, optB88-vdW and RPBE are single points on those structures. optB88-vdW is close kin to rev-vdW-DF2, so their agreement shows little. RPBE has no dispersion, so it binds large fragments too weakly, to the slab and to each other. A star marks what is adsorbed. Energies are electronic, with no zero-point energy unless they say so. PET-MAD ran with D3 dispersion. The slab is Mo99, with its lowest 45 atoms held, in a cell of 1.67 nm² by 27.5 Å, with a dipole correction. Its k-mesh is 2×2 shifted for structures and 2×2 shifted for energies, which are extrapolated from a Gaussian smearing of 0.2 eV. Each energy had a search for lower electronic states. rev-vdW-DF2's also tested for a magnet, and the other methods have spin only where it found one. In a bond or a structure the slab's atoms are marked (s) and the layer's (l), and z is from the slab's highest atom under the layer alone. Atoms count as bonded within 1.22 times the sum of their covalent radii plus 0.1 Å, and hollows of different stacking aren't told apart. Wavenumbers are with the slab held still, so by the reduced mass the stretch of a bond to one of its atoms is too low, by up to about half where that atom is much the lighter. The layer is held still too, so the stretch of a heavy atom's bond to one of its light atoms can be several times too low. The layer's copies are spectators, and whatever the equation names is added to them. Every structure has that same count, which stay whole on the slab but are arranged anew, and its energy is taken against the layer alone, as its own search arranged it, which needn't be the lowest way. What is added can squeeze the spectators into the rest of a small cell, which can cost more than on a wide face at this coverage. Only a metal atom that is added, bare or in a complex, may bond to spectators, and not if one of its ligands is their like. Any other bond to one counts as another species, and so as another step. Whether such a layer would form, or last at a process's temperature, isn't tested here. Each reactant and product is at its lowest found, in a cell of its own with the whole layer. But Mo(CH2CHCH2)Cp(CO)2* was sought by landing the free molecule, so a lower form may lie behind a barrier. A path may pass through such a form, and the values still count from the given one.", "the_layer_alone_in_rev-vdW-DF2": {"copies_by_their_bonds": {"O to 3 Mo": 18}}, "search": "The learned potential PET-MAD began 18 scans and 40 guesses with the bonds half made, tried tops in 112 further arrangements of the spectators, and refined the lowest. A further search put DFT's top on the clean face among the spectators. Another search began from a low pose of Mo(CH2CHCH2)Cp(CO)2* that DFT had relaxed. DFT tried only the lowest few paths, and a lower one may exist. Moves between sites, of the spectators too, are taken to be faster than the step.", "known_errors": ["Against 15 barriers of small molecules on Ru, Rh, Ir and NiAl, derived from measurements (three are those of functionals that match molecular beams, one of them RPBE), the mean absolute error was 0.41 eV (46% of the mean size) in rev-vdW-DF2, 0.50 (55%) in r²SCAN+rVV10, 0.35 (39%) in optB88-vdW and 0.16 (18%) in RPBE. On average rev-vdW-DF2 put the 7 from the gas 0.56 eV (77%) too low, the 5 splittings on the surface 0.29 eV (31%) too low and the 3 recombinations 0.28 eV (22%) too high. In rev-vdW-DF2, 29 differences between them of over 0.2 eV (0.87 on average) were 58% off, and 86% had the right sign. So rev-vdW-DF2 missed our pass mark (0.2 eV and 25%, with differences under 50% off and 85% right in sign). RPBE met it. Trends between faces are barely tested. No measured case had a halogen, a precursor or a large ligand, or was on Mo or a silicide.", "In all 26 whole reactions that were checked against tabulated enthalpies (of metal halides, carbonyls and RuO₄), all four methods put the way from the gaseous precursor to the film too far uphill, by a mean 1.6 to 1.9 eV a molecule (47% to 57% of the mean size). Their spread doesn't show this error, and how it's shared among the steps is unknown.", "That check is of clean faces. Among spectators only two values were checked, water's binding among O on Ru and CO's barrier to burning among O on Rh (with 0.44 of a layer, against the measured 0.5), and the mean absolute error was 0.18 eV (20% of the mean size) in rev-vdW-DF2, 0.33 (37%) in r²SCAN+rVV10, 0.18 (21%) in optB88-vdW and 0.27 (30%) in RPBE. These are too few for a pass.", "A lower arrangement may exist. A fragment that is no step's reactant has seldom had such a start.", "Of 161 random states and tops on covered faces, a search twice as long from another seed found one lower by over 0.1 eV for 29 (18%), by 1.12 eV at most, and only a higher one for 25. It found one for 1 of the 2 that had none.", "In 14 random cases with no spin in the narrower cells, VASP's r²SCAN+rVV10 gave the saddles' heights over their two ends within 0.008 eV of this program's on average (1.0% of their mean size), and 0.04 eV at worst."], "outcome": "The top is a saddle that was converged on DFT's forces, with a negative curvature along its mode. DFT relaxations from its two sides gave the structures before and after it. Those could stop at 0.05 eV/Å, so either may be a shelf and no true minimum.", "top_above_the_reactants_eV": {"covered": {"rev-vdW-DF2": 1.24, "r²SCAN+rVV10": 1.29, "optB88-vdW": 1.32, "RPBE": 1.8, "range": "0.56 eV, 40% of their mean size (0.08 eV without RPBE)"}, "clean": {"rev-vdW-DF2": 0.78, "r²SCAN+rVV10": 0.8, "optB88-vdW": 0.54, "RPBE": 0.04}}, "top_above_the_free_molecule_eV": {"covered": {"rev-vdW-DF2": 0.4, "r²SCAN+rVV10": 0.25, "optB88-vdW": 0.26, "RPBE": 2.1, "range": "1.85 eV, 246% of their mean size (0.15 eV without RPBE)", "signs": "agree"}, "clean": {"rev-vdW-DF2": -4.9, "r²SCAN+rVV10": -5.55, "optB88-vdW": -4.64, "RPBE": -2.31}}, "rise_of_the_top_from_the_clean_face_eV": {"rev-vdW-DF2": 5.3, "r²SCAN+rVV10": 5.8, "optB88-vdW": 4.9, "RPBE": 4.41, "range": "1.39 eV, 27% of their mean size (0.90 eV without RPBE)", "signs": "agree"}, "rates": {"about": "By transition-state theory, at kT/h over the highest in free energy of the top and the two sides, with no tunnelling, diffusion or count of equivalent paths. Where two fragments meet, a constant is per site, and is to be multiplied by both coverages. The adsorbate's atoms vibrate harmonically on a rigid slab, with imaginary modes and those under 50 cm⁻¹ raised to that, which understates the entropy of what is loosely bound. They leave out the layer's own vibrations and the entropy of its arrangements. The products apart have no energy here, so no rise to them is counted.", "°C": [200, 300, 400], "forward": {"rev-vdW-DF2_zero_point_change_to_the_top_eV": -0.15, "rev-vdW-DF2_prefactor_over_the_top_at_300_°C_per_s": "2.1e+12", "log10_rate_constant_per_s": {"rev-vdW-DF2": [0.7, 2.8, 4.2], "r²SCAN+rVV10": [0.2, 2.3, 3.9], "optB88-vdW": [-0.2, 2.0, 3.6], "RPBE": [-5.3, -2.2, 0.0], "range": [6.0, 5.0, 4.2], "range_without_RPBE": [0.9, 0.8, 0.6]}}, "from_the_gas": {"about": "Of an ideal gas that is trapped at every collision, and then either leaves or takes this step, on 15 sites a nm². It assumes a free way to where the path begins, which may be a ready hole in the layer, so the real chance may be orders of magnitude lower.", "collisions_per_site_and_s_at_10_Pa": [5000.0, 4600.0, 4200.0], "log10_chance_per_collision_if_the_way_in_is_free": {"rev-vdW-DF2": [-9.3, -8.6, -8.1], "r²SCAN+rVV10": [-7.7, -7.3, -7.0], "optB88-vdW": [-7.8, -7.4, -7.0], "RPBE": [-27.4, -23.5, -20.8], "range": [19.7, 16.2, 13.8], "range_without_RPBE": [1.6, 1.3, 1.1]}}}, "in_rev-vdW-DF2": {"apart": {"Mo(CH2CHCH2)Cp(CO)2*": "O to 1 Mo"}, "along_the_path": {"before": {"eV_against_the_top_on_the_structures_mesh": -1.13, "parting_C5–H6_Å": 1.1, "bonded": "no bond to the slab"}, "top": {"eV_against_the_top_on_the_structures_mesh": 0.0, "parting_C5–H6_Å": 1.4, "bonded": "C to 1 Mo; H to 2 Mo"}, "after": {"eV_against_the_top_on_the_structures_mesh": -0.41, "parting_C5–H6_Å": 2.14, "bonded": "C to 1 Mo; H to 3 Mo"}}, "at_the_top": {"bonds_to_the_slab_Å": {"C5–Mo(s)": [2.33], "H6–Mo(s)": [1.84, 2.06]}, "own_bonds_Å": {"Mo1–C2": 2.32, "Mo1–C5": 2.22, "C2–C5": 1.45, "C5–H6": 1.4, "Mo1–C7": 2.3, "C5–C7": 1.43, "Mo1–C10": 2.37, "Mo1–C12": 2.38, "C10–C12": 1.44, "Mo1–C14": 2.36, "C12–C14": 1.42, "Mo1–C16": 2.32, "C14–C16": 1.44, "Mo1–C18": 2.34, "C10–C18": 1.42, "C16–C18": 1.43, "Mo1–C20": 2.02, "C20–O21": 1.15, "Mo1–C22": 1.95, "C22–O23": 1.16}, "bader_charge_e": 0.04, "bader_charges_e": {"Mo1": 1.38, "C2": -0.17, "C5": -0.38, "C7": -0.15, "C10": -0.12, "C12": -0.13, "C14": -0.12, "C16": -0.14, "C18": -0.1, "C20": 0.88, "O21": -1.09, "C22": 0.79, "O23": -1.12}, "work_function_eV": {"the_layer_alone": 5.27, "with_it": 4.52}, "wavenumbers_cm-1": "690i 26 31 39 64 67 74 87 94 111 126 163 282 290 307 329 350 380 404 417 442 456 462 489 528 556 584 598 606 743 792 810 817 825 831 850 891 910 930 961 979 995 1000 1005 1021 1054 1070 1106 1166 1254 1256 1346 1353 1410 1416 1426 1440 1504 1927 1992 3000 3004 3101 3109 3131 3140 3146 3158 3164", "to_the_nearest_spectators_Å": ["H6–O(l) 2.10", "H13–O(l) 2.44", "H4–O(l) 2.69"], "structure_Å": "Mo1 0.00 0.00 3.75; C2 -1.89 -1.00 2.84; H3 -2.81 -0.75 3.37; H4 -1.77 -2.06 2.60; C5 -1.33 0.03 1.98; H6 -1.72 0.00 0.64; C7 -1.49 1.31 2.59; H8 -1.05 2.19 2.11; H9 -2.40 1.50 3.18; C10 0.74 2.14 4.44; H11 0.09 3.00 4.47; C12 1.57 1.74 3.33; H13 1.62 2.27 2.38; C14 2.29 0.58 3.71; H15 3.00 0.04 3.09; C16 1.91 0.24 5.05; H17 2.30 -0.58 5.64; C18 0.97 1.22 5.50; H19 0.50 1.25 6.48; C20 0.66 -1.89 3.45; O21 1.14 -2.93 3.34; C22 -1.17 -0.58 5.21; O23 -1.81 -0.89 6.13; Mo(s) -0.01 -0.46 0.11; Mo(s) -2.29 -1.82 -0.13; O(l) -2.62 1.76 -0.06; O(l) 2.79 2.84 0.32; O(l) -2.98 -3.58 0.75"}}, "notes": ["Mo(CH2CHCH2)Cp(CO)2* is bound differently on the clean face (Mo to 6 Mo; C to 3 Mo (×3); H to 1 Mo (×3); C to 1 Mo (×6); C to 2 Mo; O to 1 Mo (×2)), so the two faces' values are of unlike states.", "The two faces' tops are bound in unlike ways, so their difference includes a change of path.", "In RPBE the reactant lies above the free molecule at this structure, so barriers and rates from that state mean little there."], "doubts": ["Some of these results are doubtful; see the notes after them."], "notes_on_the_results": {"doubts": ["In rev-vdW-DF2 1 of 5 starts of Mo(CH2CHCH2)Cp(CO)2* didn't stay as they were. The lowest of those became Mo(CH2CHCH2)(CO)2* + (Cp)*, 2.06 eV above the given state, which may be short-lived.", "On PET-MAD 8 of 56 starts of Mo(CH2CHCH2)Cp(CO)2* broke up, so it may split where it reaches the slab, as most of those starts put it in a ready hole in the layer. Its state is only the lowest that stayed whole.", "Mo(CH2CHCH2)Cp(CO)2* on the clean face has a ring that lies on the slab, and holds its Mo by only one carbon, so it's well on the way to splitting.", "In rev-vdW-DF2 1 of 5 starts of Mo(CH2CHCH2)Cp(CO)2* on the clean face didn't stay as they were. The lowest of those became MoCp(CO)2* + CH2CHCH2*, 0.60 eV above the given state, which may be short-lived."]}, "run_times": ["a search for a fragment's layers with the learned potential PET-MAD (139 atoms): 3,742 s on 16 vCPUs (AMD EPYC).", "anneals by molecular dynamics, and relaxations with a learned potential, and not DFT (117 atoms): 138 s on one shared H100.", "relaxations with a learned potential, and not DFT (117 atoms): 1 s on one shared H100.", "rev-vdW-DF2 relaxation of a slab in our DFT code, 4 runs (117 atoms): 170 to 453 s each on 16 vCPUs (AMD EPYC, Intel Xeon).", "rev-vdW-DF2 single point on a slab in our DFT code, with a search for lower electronic states, 4 runs (117 to 140 atoms): 123 to 2,707 s each on 16 vCPUs (AMD EPYC, Intel Xeon).", "a search for a fragment's poses with the learned potential PET-MAD (122 atoms): 4,320 s on 16 vCPUs (Intel Xeon).", "a search for a step's saddles with the learned potential PET-MAD, 4 runs (122 to 140 atoms): 533 to 2,991 s each on 16 vCPUs (AMD EPYC, Intel Xeon).", "a search for a fragment's poses among spectators with the learned potential PET-MAD (140 atoms): 3,050 s on 16 vCPUs (Intel Xeon).", "rev-vdW-DF2 search for a saddle and its ends in our DFT code, with the learned potential PET-MAD choosing the steps, 2 runs (140 atoms): 3,919 to 7,952 s each on 16 vCPUs (AMD EPYC).", "r²SCAN+rVV10 single point on a slab in our DFT code, with a search for lower electronic states, 2 runs (117 to 140 atoms): 316 to 620 s each on 16 vCPUs (AMD EPYC, Intel Xeon).", "optB88-vdW single point on a slab in our DFT code, with a search for lower electronic states, 2 runs (117 to 140 atoms): 92 to 109 s each on 16 vCPUs (AMD EPYC, Intel Xeon).", "RPBE single point on a slab in our DFT code, with a search for lower electronic states, 2 runs (117 to 140 atoms): 69 to 98 s each on 16 vCPUs (AMD EPYC, Intel Xeon).", "rev-vdW-DF2 force constants of an adsorbate by finite differences in our DFT code, 4 runs (140 atoms): 1,518 to 5,618 s each on 16 vCPUs (AMD EPYC, Intel Xeon)."]}